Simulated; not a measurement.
{"formula": "VFeSb", "space_group": "P-3m1", "property": "magnetic moments under pressure", "method": {"name": "r²SCAN, from cells of slightly less and more volume with the shape and atoms relaxed, at 0 K", "program": "dft", "known_error": "In our tests of r²SCAN on three strongly magnetic metals, the net moment's fall with pressure was within 12% of the measured one in two of them, but three times too small in YFe₂, and in 29 crystals whose d ln m/d ln V was 1 or more, another meta-GGA found no magnetic order in half, and typically differed by a factor of two in the rest."}, "notes": ["The values leave out spin–orbit coupling.", "The remaining notes are on the crystal's structure and ground state.", "r²SCAN puts the magnetic metals Cr, Fe and Co too low in energy beside many of their compounds, so one that has been made can seem unstable, most of all where that element is among its competing phases.", "r²SCAN can give a metal moments that are too large, or that the real one lacks, and can choose the wrong order.", "r²SCAN's large moments on V made several metals' volumes over 5% too large in our tests."], "caution": "The crystal's structure or ground state is in some doubt; see the notes after the results.", "structure": {"cell": {"a": 4.242, "c": 6.221}, "sites": [["V", "1a", 0, 0, 0], ["V", "1b", 0, 0, 0.5], ["Fe", "2d", "1/3", "2/3", 0.1436], ["Sb", "2d", "1/3", "2/3", 0.7233]], "relaxed_in": "r²SCAN", "starting_structure": "a calculated one from the Open Quantum Materials Database"}, "values": {"log_moment_slope_with_log_volume": 1.05, "hydrostatic_bulk_modulus_GPa": 89.1}, "ground_state": {"method": "r²SCAN", "program": "dft", "energy_above_hull_meV_per_atom": 242, "magnetic_order": "ferrimagnetic"}, "notes_on_the_results": {"notes": ["With 2% less and more volume (steps of 0.02 in ln V), and the shape and atoms relaxed, in the same magnetic order, the pressure changes by +1.86 and −1.70 GPa, which is a bulk modulus of 89.1 GPa. Each 1% of volume changes a by 0.14% and c by 0.73%.", "The integral of the spin density's size, which is 1.40 μB per atom, changes by −2.10% when squeezed and by +2.09% when stretched, so d ln m/d ln V is 1.05. The net moment changes by −0.002 and +0.001 μB per formula unit.", "The remaining notes are on the crystal's structure and ground state.", "The crystal's relaxation moved far from the starting structure.", "The crystal's relaxation began in space group P6_3/mmc with 6 atoms in the primitive cell, and didn't keep that symmetry.", "Another structure of this formula, one from the Materials Project in space group F-43m, lies 176 meV per atom below the crystal."]}, "run_times": {"this_property": ["r²SCAN relaxation in a fixed cell, 5 runs (6 atoms, 1,125 k-points, spin-polarised): from 35 s (1 step) to 2.3 min (3 steps) on 4 vCPUs (Intel Xeon), summing to 7.6 min."]}}